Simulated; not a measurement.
{"formula": "Ni2GaTe3", "space_group": "P-3m1", "property": "band gap", "method": {"name": "HSE06, without phonons or spin–orbit coupling, but for the values that name the coupling", "program": "dft", "known_error": "In our tests HSE06 closed several narrow gaps, of up to 0.3 eV, and an optical one of 0.75 eV. A zero can also be false where the real crystal has a lower symmetry."}, "notes": ["The calculation keeps the crystal's symmetry, so it could miss a gap that needs orbitals or charges to order, or atoms to pair."], "values": {"band_gap_eV": 0.0, "band_gap_with_spin_orbit_eV": 0.0}, "structure": {"cell": {"a": 7.553, "c": 5.236}, "sites": [["Ni", "1a", 0, 0, 0], ["Ni", "3e", 0.5, 0, 0], ["Ga", "2d", "1/3", "2/3", 0.2453], ["Te", "6i", 0.1711, 0.8289, 0.7555]], "relaxed_in": "r²SCAN+rVV10", "starting_structure": "a calculated one from the Alexandria database"}, "ground_state": {"method": "r²SCAN+rVV10", "program": "dft", "energy_above_hull_meV_per_atom": 95, "band_gap_eV": 0.0, "band_gap_with_spin_orbit_eV": 0.0, "magnetic_order": "none"}, "notes_on_the_results": {"notes": ["When HSE06 is made self-consistent with spin–orbit coupling, there is still no gap."]}, "run_times": {"this_property": ["HSE06 single point with band energies (12 atoms, 60 k-points, bands at 6 k-points): 62 s on 16 vCPUs (Intel Xeon).", "HSE06 single point (12 atoms, 60 k-points): 31 s on 16 vCPUs (Intel Xeon).", "r²SCAN+SOC single point with band energies (12 atoms, 144 k-points, with a search for the band edges over many further k-points): 49 s on 16 vCPUs (Intel Xeon).", "HSE06+SOC single point with band energies (12 atoms, 60 k-points, bands at 3 k-points): 6.2 min on 32 vCPUs (Intel Xeon).", "r²SCAN single point (12 atoms, 36 k-points): 18 s on 4 vCPUs (Intel Xeon).", "r²SCAN single point (12 atoms, 480 k-points): 15 s on 16 vCPUs (Intel Xeon).", "r²SCAN single point with band energies (12 atoms, 243 k-points, bands at 132 k-points): 33 s on 16 vCPUs (Intel Xeon).", "Together these used 4.2 vCPU-hours."]}}